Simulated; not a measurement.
{"formula": "HfCu5Al7", "space_group": "Imm2", "property": "Bader charges", "method": {"name": "r²SCAN, with Bader's analysis of the density", "program": "our DFT code", "known_error": "In our tests on over 100 crystals, our DFT code's and VASP's mean charges of an element differed by 0.01 e in the median, and by about 0.3 e at most, in perchlorates, where our DFT code's match a calculation with all the electrons."}, "notes": ["Sites are numbered by element in the order of the structure's list, and are given only where an element's atoms differ by 0.05 e or more.", "A Bader charge is not an oxidation state: in a salt it's usually smaller, and in an alloy it also counts how the atoms share the space.", "Our own script averages the atoms' charges, and gives any maximum of the density on a bond between two like atoms of a non-metal or metalloid to those atoms.", "Electrons between the atoms, as in an electride, count as an atom's unless the density has a maximum there.", "The values leave out spin–orbit coupling."], "values": {"mean_charges_e": {"Hf": 1.25, "Cu": -1.44, "Al": 0.85}, "charges_of_unlike_sites_e": {"Cu1": -0.98, "Cu2": -1.56, "Al1": 0.41, "Al2": 0.97, "Al3": 1.0, "Al4": 1.01, "Al5": 0.78}, "mean_basin_volumes_Å3": {"Hf": 16.3, "Cu": 17.5, "Al": 11.2}}, "structure": {"cell": {"a": 5.023, "b": 8.55, "c": 8.503}, "sites": [["Hf", "2a", 0, 0, 0], ["Cu", "2b", 0, 0.5, 0.262], ["Cu", "8e", 0.2486, 0.2535, 0.7416], ["Al", "2a", 0, 0, 0.3453], ["Al", "2a", 0, 0, 0.6555], ["Al", "2b", 0, 0.5, 0.72], ["Al", "4d", 0, 0.3046, 0.4854], ["Al", "4d", 0, 0.3434, 1.0001]], "relaxed_in": "r²SCAN", "starting_structure": "a calculated one from the Alexandria database"}, "ground_state": {"method": "r²SCAN", "program": "our DFT code", "energy_above_hull_meV_per_atom": 9, "magnetic_order": "none"}, "run_times": {"this_property": ["Our DFT code, r²SCAN single point with Bader charges (13 atoms, 500 k-points): 30 s on 16 vCPUs (AMD EPYC)."]}}